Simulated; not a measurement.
{"formula": "Ba3In(BO3)3", "space_group": "R-3", "property": "phonon spectrum", "method": {"name": "harmonic phonons by finite displacements in r²SCAN", "program": "The DFT code for the forces and phonopy 4.13 for the interpolation, with our own scripts for the force constants and sums", "known_error": "In our tests of r²SCAN on insulators without moments, the highest optical frequency at Γ, without any longitudinal shift, was typically 1.3% from the measured one (91 crystals) and the entropy at 298 K 1.2% (62), with nine in ten within about 6 and 4%, but one soft polar mode was 30% too low."}, "notes": ["The force constants are from frozen waves at 4 distinct wavevectors, on a superlattice that is at least 16 Å across.", "The LO–TO splitting is from Born charges and ε∞ found by perturbation theory with r²SCAN.", "The optical frequencies at Γ are without the shift of the longitudinal modes.", "The sums over the modes are given whether or not the crystal survives to each temperature, and leave out anharmonicity and thermal expansion.", "An instability between the calculated wavevectors could be missed, as could a weak one to a uniform strain.", "The Debye temperature is that of a Debye spectrum with the same mean frequency, and can lie far from the usual one, which rests on the sound waves.", "The dispersion's lines are in the reciprocal axes of the conventional cell, and run from Γ up to the wave that doubles the primitive cell. A point with * is interpolated, which is least sure for the lowest branches, and can make a real mode imaginary. At ζ = 0 the longitudinal modes have their shift for that direction. Only the lowest and the highest modes are listed, and … stands for the rest.", "Wavevectors q are in the reciprocal axes of the conventional cell. After ≡ comes the shortest equivalent one.", "The remaining notes are on the crystal's structure and ground state.", "The gap in r²SCAN is typically 20 to 30% too narrow, by our tests."], "structure": {"cell": {"a": 12.781, "c": 9.401}, "sites": [["Ba", "18f", 0.0388, 0.4701, 0.3055], ["In", "3a", 0, 0, 0], ["In", "3b", 0, 0, 0.5], ["B", "18f", 0.0553, 0.1864, 0.235], ["O", "18f", 0.0114, 0.2579, 0.1866], ["O", "18f", 0.032, 0.8834, 0.1451], ["O", "18f", 0.0496, 0.1621, 0.3799]], "relaxed_in": "r²SCAN", "starting_structure": "a calculated one from the Materials Project"}, "values": {"has_imaginary_modes": false, "highest_frequency_cm-1": 1320, "optical_frequencies_at_gamma_cm-1": [76, 82, 82, 84, 84, 87, 94, 99, 99, 105, 105, 114, 119, 123, 131, 131, 135, 135, 153, 160, 160, 160, 185, 185, 186, 188, 188, 191, 197, 197, 202, 205, 205, 208, 208, 209, 213, 213, 228, 239, 246, 246, 251, 261, 261, 270, 270, 284, 284, 316, 316, 326, 326, 328, 331, 373, 405, 562, 562, 564, 564, 565, 570, 592, 594, 594, 595, 604, 604, 753, 753, 758, 763, 763, 766, 914, 915, 915, 919, 919, 922, 1167, 1167, 1183, 1205, 1205, 1253, 1253, 1263, 1263, 1270, 1275, 1277], "highest_longitudinal_frequency_at_gamma_cm-1": 1313, "frequencies_at_zone_boundary_cm-1": {"q = (1/2, 0, 1/2)": [50, 59, 64, 65, 78, 84, 84, 90, 91, 95, 98, 100, 103, 108, 109, 113, 120, 120, 125, 130, 142, 142, 148, 155, 174, 175, 185, 185, 190, 191, 195, 197, 200, 201, 202, 204, 206, 210, 218, 218, 219, 224, 234, 240, 250, 272, 275, 280, 281, 289, 290, 294, 312, 318, 320, 329, 330, 345, 374, 404, 559, 559, 563, 564, 569, 571, 591, 593, 599, 601, 602, 602, 753, 756, 760, 764, 766, 766, 913, 914, 916, 918, 919, 921, 1178, 1185, 1189, 1191, 1234, 1234, 1247, 1260, 1266, 1279, 1289, 1314], "q = (0, 0, 3/2) ≡ (0, 1, 1/2)": [57, 57, 70, 74, 79, 79, 81, 85, 85, 90, 90, 105, 106, 106, 111, 115, 115, 124, 130, 130, 142, 147, 147, 153, 178, 178, 179, 186, 190, 190, 192, 197, 197, 204, 204, 210, 211, 211, 215, 215, 220, 234, 239, 246, 246, 272, 272, 276, 276, 288, 288, 294, 322, 322, 324, 328, 328, 344, 361, 405, 559, 559, 565, 565, 574, 574, 593, 593, 598, 598, 598, 600, 754, 754, 760, 766, 768, 768, 913, 913, 914, 919, 921, 921, 1181, 1181, 1188, 1188, 1214, 1223, 1252, 1252, 1282, 1290, 1290, 1302], "q = (0, 1/2, 1) ≡ (1/2, 1/2, 0)": [57, 62, 68, 70, 79, 81, 86, 86, 89, 94, 94, 97, 108, 108, 110, 116, 117, 118, 122, 133, 138, 142, 150, 163, 172, 175, 182, 183, 185, 187, 192, 199, 199, 200, 203, 207, 211, 216, 222, 228, 228, 230, 231, 238, 256, 256, 267, 269, 276, 280, 292, 308, 315, 319, 320, 324, 344, 346, 368, 403, 556, 562, 563, 565, 573, 574, 591, 595, 595, 597, 602, 603, 753, 755, 760, 765, 765, 771, 913, 914, 914, 920, 921, 921, 1168, 1169, 1184, 1199, 1204, 1244, 1254, 1257, 1270, 1285, 1290, 1311]}, "dispersion_cm-1": {"(ζ, 0, 0)": {"ζ = 0": [0, 0, 0, 76, 82, 84, 84, 84, 87, 94, 99, 101, 105, 105, 114, 119, 123, 131, 131, "…", 1263, 1270, 1275, 1277, 1313], "ζ = 3/4*": [53, 64, 71, 76, 80, 83, 84, 86, 88, 90, 92, 99, 104, 109, 109, "…", 1255, 1277, 1280, 1290, 1312], "ζ = 3/2": [57, 62, 68, 70, 79, 81, 86, 86, 89, 94, 94, 97, 108, 108, 110, "…", 1257, 1270, 1285, 1290, 1311]}, "(ζ, ζ, 0)": {"ζ = 0": [0, 0, 0, 76, 82, 84, 84, 84, 87, 94, 99, 101, 105, 105, 114, 119, 123, 131, 131, "…", 1263, 1270, 1275, 1277, 1313], "ζ = 1/3*": [43, 49, 71, 74, 81, 82, 84, 85, 88, 93, 94, 97, 104, 106, 112, "…", 1256, 1271, 1280, 1293, 1310], "ζ = 1/2": [57, 62, 68, 70, 79, 81, 86, 86, 89, 94, 94, 97, 108, 108, 110, "…", 1257, 1270, 1285, 1290, 1311]}, "(0, 0, ζ)": {"ζ = 0": [0, 0, 0, 76, 82, 82, 84, 84, 89, 94, 99, 99, 105, 105, 118, 123, 123, 131, 131, 135, 135, 153, 160, "…", 1260, 1263, 1263, 1275, 1277, 1309], "ζ = 3/4*": [66, 66, 68, 73, 73, 81, 83, 83, 87, 94, 94, 103, 107, 107, 109, 116, 117, 117, 134, 135, 135, 145, 145, "…", 1249, 1249, 1260, 1277, 1277, 1281, 1319], "ζ = 3/2": [57, 57, 70, 74, 79, 79, 81, 85, 85, 90, 90, 105, 106, 106, 111, 115, 115, 124, 130, 130, 142, 147, 147, "…", 1223, 1252, 1252, 1282, 1291, 1291, 1302]}}, "density_of_states": {"bin_width_cm-1": 100, "percent_of_modes": [12, 22, 20, 8, 1, 10, 2, 6, 0, 6, 0, 4, 7, 1]}, "mean_frequency_cm-1": 452, "mean_frequency_by_element_cm-1": {"Ba": 107, "In": 170, "B": 886, "O": 454}, "debye_temperature_of_the_mean_frequency_K": 867, "widest_gap_cm-1": 245, "branch_groups": [{"branches": 59, "range_cm-1": [0, 386], "kinetic_energy_percent": {"O": 54, "Ba": 30, "In": 10}}, {"branches": 1, "range_cm-1": [402, 405], "kinetic_energy_percent": {"O": 90}}, {"branches": 6, "range_cm-1": [556, 575], "kinetic_energy_percent": {"O": 91}}, {"branches": 6, "range_cm-1": [591, 605], "kinetic_energy_percent": {"O": 90}}, {"branches": 6, "range_cm-1": [753, 771], "kinetic_energy_percent": {"B": 78, "O": 22}}, {"branches": 6, "range_cm-1": [913, 922], "kinetic_energy_percent": {"O": 99}}, {"branches": 11, "range_cm-1": [1167, 1294], "kinetic_energy_percent": {"B": 74, "O": 26}}, {"branches": 1, "range_cm-1": [1302, 1320], "kinetic_energy_percent": {"B": 71, "O": 29}}], "zero_point_energy_meV_per_atom": 84.1, "vibrational_free_energy_meV_per_atom": {"50 K": 84, "100 K": 82, "200 K": 71, "298 K": 53, "600 K": -34, "1000 K": -201}, "vibrational_entropy_J_per_K_mol_atoms": {"50 K": 1.8, "100 K": 6.1, "200 K": 14.2, "298 K": 20.5, "600 K": 34.2, "1000 K": 45.8}, "isochoric_heat_capacity_J_per_K_mol_atoms": {"50 K": 3.8, "100 K": 8.9, "200 K": 14.3, "298 K": 17.3, "600 K": 21.7, "1000 K": 23.6}, "isochoric_specific_heat_at_298_K_J_per_g_K": 0.393, "mean_on_site_force_constant_N_per_m": {"Ba": 111, "In": 259, "B": 596, "O": 285}, "rms_displacement_along_one_axis_at_298_K_Å": {"Ba": 0.085, "In": 0.072, "B": 0.08, "O": 0.095}, "rms_displacement_along_one_axis_at_0_K_Å": {"Ba": 0.036, "In": 0.033, "B": 0.053, "O": 0.06}, "rms_displacement_by_axis_at_298_K_Å": {"Ba": {"c": 0.083, "perpendicular to c": 0.086}, "In": {"c": 0.068, "perpendicular to c": 0.073}, "B": {"c": 0.076, "perpendicular to c": 0.081}, "O": {"c": 0.088, "perpendicular to c": 0.098}}}, "ground_state": {"method": "r²SCAN", "program": "dft", "energy_above_hull_meV_per_atom": 0, "magnetic_order": "none"}, "notes_on_the_results": {"notes": ["The zone's boundary is listed only where a wave doubles the cell. The softest mode there has 71% of its kinetic energy on Ba, 14% on O and 12% on In."]}, "run_times": {"this_property": ["r²SCAN single point (32 atoms, 32 k-points): 22 s on 4 vCPUs (AMD EPYC).", "r²SCAN single point, 149 runs: from 11 s (32 atoms, 32 k-points) to 39 s (64 atoms, 16 k-points) on 16 vCPUs (AMD EPYC), summing to 59 min.", "r²SCAN DFPT permittivity and Born charges with their ground state (32 atoms, 3×3×3 k-mesh, further k-points of its own for the field's response): 26 s on 16 vCPUs (AMD EPYC).", "phonopy, phonon spectrum and thermal properties from given force constants (32 atoms): 7 s on 4 vCPUs (AMD EPYC).", "phonopy, phonon density of states from given force constants (32 atoms): 3 s on 4 vCPUs (AMD EPYC).", "phonopy, phonon dispersion from given force constants (32 atoms): 2 s on 4 vCPUs (AMD EPYC).", "Together these used 16 vCPU-hours."]}}